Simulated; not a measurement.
{"property": "formation energy and charge levels of a defect in a 2D semiconductor or insulator", "host": "monolayer PtSe₂ (1T)", "formula": "PtSe2", "defect": "an adatom of Ni", "symbol": "Ni_ad", "series": ["Adatoms on monolayer PtSe₂, with what is put in changing", "Monolayers with Ni as an adatom, with the host changing"], "method": "Plane-wave PAW DFT in our DFT code, on a free-standing monolayer that repeats only in its plane, with no symmetry and no vibrations. r²SCAN+rVV10 made 127 rough relaxations in a cell of 36 sites at one k-point, from different sites, remade bonds, random moves and net spins, and from the lowest neutral shapes among 120 relaxations in the learned potential PET-MAD and in another. r²SCAN+rVV10 relaxed the lowest few at each charge in the main cell of 75 sites at Γ, and HSE06, which has no dispersion here, relaxed the lowest few of those, and each charge's shape at the next. r²SCAN+rVV10 also tried HSE06's lowest. rev-vdW-DF2 relaxed only r²SCAN+rVV10's lowest, or failing that HSE06's. Each of these three functionals has its own lattice, which is held. Forces were brought under 0.025 eV/Å. The charges from −2 to +2 were tried. The screened hybrid is a single point on HSE06's structure. It is r²SCAN with a share of exact exchange that follows the sheet's calculated screening, from 6% at short range to 100% at long range. Spin–orbit coupling is only in the values that name it, which are single points with any moment along the normal. Each listed charge's lowest state in the main cell was tested by our DFT code's search for lower electronic states. A charged cell is corrected to a lone defect by our own form of the dielectric-slab correction (after Komsa and others, Phys. Rev. X 4, 031044), with r²SCAN+rVV10's static polarisabilities and the far atoms' potentials.", "lab_check_and_known_error": "This kind missed its lab check for levels, sites and ionisation energies, and passed it for the type of doping. The levels were measured by tunnelling in Mo and W dichalcogenides on substrates, while these sheets are free, and are themselves uncertain by 0.1 to 0.35 eV. With spin–orbit shifts added, HSE06's one-electron levels missed 21 measured depths by 0.30 eV on average (14% of the gap, against a mark of 10%), mostly by being shallower, and ordered 87% of clearly different pairs rightly. Its charge transition levels missed 12 by 0.29 eV (15%), the screened hybrid's by 0.27 (14%), and both ordered only 55% rightly. HSE06 had the measured type of doping in 24 of 26 cases, and the site, shape or spin in 10 of 14, some of them measured on thicker crystals, and two hosts' ionisation energies missed by 3% on average. Before doubtful measurements were set aside those were 25 of 29, 10 of 15 and, for three hosts, 6%. No formation energy was checked against a measurement. In r²SCAN+rVV10, and mostly in Mo and W dichalcogenides, a cell about twice as large moved formation energies and levels by 0.02 eV on average (under 1% of the mean energy or gap), though a shallow carrier's can move by 0.2. In that functional VASP repeated 49 formation energies to 0.02 eV on average (0.7% of their mean size), and 99 levels to under 0.01 eV (0.3% of the gap). In 59 cases from across this kind, a search with three times the starts found an HSE06 state that was over 0.1 eV lower (4% of a typical gap) at 10 of 195 charges, by up to 0.85 eV, though at none in a Mo or W dichalcogenide.", "definitions": "A defect counts as named while its guests stay near their sites and no other atom leaves its own by most of a bond. Other defects of the same atoms, such as swaps, weren't searched in full. Charge transition levels are thermodynamic, between the lowest shapes and spins found at each charge, and include the weakly screened energy of charging a sheet in vacuum. Of the band gaps, only the screened hybrid's and G₀W₀'s have that energy too, so a level just beyond another method's edge (a negative depth) can be inside a free sheet's gap. The screened hybrid's depths can be a few tenths of an eV too large, as its gap is mostly wider than G₀W₀'s and lacks spin–orbit coupling. A substrate or a dielectric would narrow the gap, and make donors and acceptors shallower. A carrier spreads over the cell if its mean weight on the outer half of the atoms is over 60% of that on all. A charge that is only such a carrier isn't counted, and a method that doesn't hold a charge has no value for its levels. A defect that is positive at mid-gap acts as a donor, and one that is negative as an acceptor, while a neutral one may still be a deep trap. There two charges are given where a level lies within 0.1 eV, and a neutral defect's spread carrier counts as given up. The screening length is 2π times the in-plane polarisability. One-electron levels are Kohn–Sham eigenvalues above that method's valence band, aligned by the far atoms with no charge correction. They're among the ten bands on either side of the last filled one, less those that spread over the cell. Without spin or spin–orbit coupling each holds two electrons. HSE06's solid reservoirs have r²SCAN+rVV10's cells, which are scaled to its own minimum unless they hold layers, chains or molecules. In a limit that is rich in one of the host's elements, the monolayer sets the other's, and no further compound is considered. A method in which the monolayer is unstable against its elements has no such limits. Heights count from the bent sheet, and nearest atoms are in Å from the defect's middle, with z along the normal. Moments are Hirshfeld's. A small v is a vacancy.", "notes": ["HSE06 suits metals poorly, so its formation energies that rest on metallic Pt are less sure, though the levels don't rest on that. In HSE06, r²SCAN+rVV10 and rev-vdW-DF2 that metal has a cohesion of about 4.9, 6.1 and 5.9 eV an atom.", "The functionals differ over magnetic metals, and HSE06 suits them least, so formation energies from metallic Ni are less sure, though the levels don't rest on that. In HSE06, r²SCAN+rVV10 and rev-vdW-DF2 that metal has 0.9, 0.7 and 0.6 μB, and a cohesion of 3.4, 4.8 and 4.9 eV an atom.", "Ni_ad(0) is counted, in r²SCAN+rVV10 and the runs that start from it, with another shape. There: One Ni lies 1.06 Å beyond the sheet's outer plane of atoms, in line with a site of Pt along the normal, with 3 Se at 2.28 Å and 1 Pt at 2.59 Å.", "Ni_ad(0) has opposed moments in HSE06, which favours them, so it may be a broken-symmetry stand-in for the true spin state. Its largest moment is 0.9 μB there, and 0.0 in r²SCAN+rVV10.", "In HSE06 the level to the charge -2 lies well inside the conduction band, and isn't listed."], "host_values": {"lattice_constants_Å": {"HSE06": [3.692], "r²SCAN+rVV10": [3.684], "rev-vdW-DF2": [3.719]}, "bonds_in_HSE06_Å": {"Pt–Se": [2.5]}, "band_gap_eV": {"HSE06": 1.98, "screened hybrid": 2.47, "r²SCAN+rVV10": 1.57, "rev-vdW-DF2": 1.3, "r²SCAN+rVV10 with spin–orbit coupling": 1.4, "G₀W₀ from r²SCAN, on HSE06's structure": 2.35}, "valence_band_from_the_vacuum_eV": {"HSE06": -6.13, "screened hybrid": -6.44, "r²SCAN+rVV10": -5.95, "rev-vdW-DF2": -5.86, "r²SCAN+rVV10 with spin–orbit coupling": -5.75}, "static_screening_length_in_r²SCAN+rVV10_Å": 45.9, "formation_energy_eV_per_formula_unit": {"HSE06": -1.55, "r²SCAN+rVV10": -1.06, "rev-vdW-DF2": -0.88}}, "formation_energy_when_neutral_eV": {"caution": "Some of these results are doubtful; see the notes after them.", "from fcc Ni": {"HSE06": 1.58, "r²SCAN+rVV10": 2.14, "rev-vdW-DF2": 1.89}, "notes_on_the_results": {"caution": ["At the charge 0, r²SCAN+rVV10 has another shape or spin than HSE06, and rev-vdW-DF2 starts from that."]}}, "energy_released_as_the_free_neutral_atom_joins_the_sheet_eV": {"HSE06": 1.79, "r²SCAN+rVV10": 2.71, "rev-vdW-DF2": 2.98}, "charge_with_the_Fermi_level_at_mid_gap": {"HSE06": "+1 or 0", "screened hybrid": "0", "r²SCAN+rVV10": "0", "rev-vdW-DF2": "0"}, "charges_stable_within_the_gap": {"HSE06": [1, 0, -1], "screened hybrid": [1, 0, -1]}, "charge_transition_levels": [{"transition": "(+2/+1)", "from_the_vacuum_eV": {"HSE06": -6.84, "screened hybrid": -6.62, "r²SCAN+rVV10": -6.56, "rev-vdW-DF2": -6.59, "r²SCAN+rVV10 with spin–orbit coupling": -6.55}, "above_the_valence_band_eV": {"HSE06": -0.71, "screened hybrid": -0.18, "r²SCAN+rVV10": -0.61, "rev-vdW-DF2": -0.73, "r²SCAN+rVV10 with spin–orbit coupling": -0.8}, "below_the_conduction_band_eV": {"HSE06": 2.69, "screened hybrid": 2.66, "r²SCAN+rVV10": 2.18, "rev-vdW-DF2": 2.03, "r²SCAN+rVV10 with spin–orbit coupling": 2.2}}, {"transition": "(+1/0)", "caution": "Some of these results are doubtful; see the notes after them.", "from_the_vacuum_eV": {"HSE06": -5.12, "screened hybrid": -5.33, "r²SCAN+rVV10": -5.43, "rev-vdW-DF2": -5.71, "r²SCAN+rVV10 with spin–orbit coupling": -5.43}, "above_the_valence_band_eV": {"HSE06": 1.01, "screened hybrid": 1.12, "r²SCAN+rVV10": 0.52, "rev-vdW-DF2": 0.15, "r²SCAN+rVV10 with spin–orbit coupling": 0.32}, "below_the_conduction_band_eV": {"HSE06": 0.97, "screened hybrid": 1.36, "r²SCAN+rVV10": 1.05, "rev-vdW-DF2": 1.15, "r²SCAN+rVV10 with spin–orbit coupling": 1.08}, "notes_on_the_results": {"caution": ["At the charge 0, r²SCAN+rVV10 has another shape or spin than HSE06, and rev-vdW-DF2 starts from that."]}}, {"transition": "(0/-1)", "caution": "Some of these results are doubtful; see the notes after them.", "from_the_vacuum_eV": {"HSE06": -4.51, "screened hybrid": -4.6, "r²SCAN+rVV10": -4.53, "rev-vdW-DF2": -4.38, "r²SCAN+rVV10 with spin–orbit coupling": -4.5}, "above_the_valence_band_eV": {"HSE06": 1.62, "screened hybrid": 1.84, "r²SCAN+rVV10": 1.42, "rev-vdW-DF2": 1.49, "r²SCAN+rVV10 with spin–orbit coupling": 1.25}, "below_the_conduction_band_eV": {"HSE06": 0.36, "screened hybrid": 0.63, "r²SCAN+rVV10": 0.15, "rev-vdW-DF2": -0.18, "r²SCAN+rVV10 with spin–orbit coupling": 0.14}, "notes_on_the_results": {"caution": ["At the charge -1 the adatom has sunk in and pushed the atom under it towards the other face, nearly as a split interstitial, so this level may join two forms. At the charge 0, r²SCAN+rVV10 has another shape or spin than HSE06, and rev-vdW-DF2 starts from that."]}}], "agreement_of_the_methods": "HSE06, r²SCAN+rVV10 and rev-vdW-DF2 agree on the sign of the formation energy from the elements, and span 0.56 eV, or 26% of the largest. HSE06, screened hybrid, r²SCAN+rVV10 and rev-vdW-DF2 agree on its charge at mid-gap, though a level lies close to there. From the vacuum, the 4 functionals' (+2/+1) levels span 0.28 eV, or 14% of HSE06's gap. From the vacuum, the 4 functionals' (+1/0) levels span 0.59 eV, or 30% of HSE06's gap. From the vacuum, the 4 functionals' (0/-1) levels span 0.22 eV, or 11% of HSE06's gap.", "states": [{"charge": 2, "method": "HSE06", "net_spin_μB": 2, "structure": "One Ni lies 1.27 Å beyond the sheet's outer plane of atoms, in line with a site of Pt along the normal, with 3 Se at 2.41 Å and 1 Pt at 2.71 Å.", "largest_moments_μB": ["Ni 1.49"], "Bader_charges_e": ["Ni +0.78"], "one_electron_levels_in_the_gap_eV": {"HSE06": ["1.47: up, empty, 51% on Se, 34% on Pt, 15% on Ni", "1.82 (×2): up, empty, 61% on Se, 36% on Pt", "1.91 (×2): up, empty, 61% on Se, 38% on Pt", "0.90 (×2): down, empty, 58% on Ni, 31% on Se, 11% on Pt", "1.56: down, empty, 53% on Se, 36% on Pt, 12% on Ni", "1.87 (×2): down, empty, 60% on Se, 36% on Pt, 5% on Ni"], "r²SCAN+rVV10 with spin–orbit coupling": ["0.15: empty", "0.26: empty", "0.97: empty", "1.04: empty", "1.13: empty", "1.18 (×2): empty", "1.24 (×2): empty", "1.30 (×2): empty", "1.33: empty"]}, "charge_correction_eV": 3.15, "nearest_atoms": ["Ni 0.00 0.00 2.59", "Se 1.80 -1.04 1.37", "Se 0.00 2.08 1.37", "Se -1.80 -1.04 1.37", "Pt 0.00 0.00 -0.12"], "next_states_found": [{"higher_by_eV": {"HSE06": 0.34}, "net_spin_μB": 2, "structure": "One Ni lies 0.10 Å beyond the sheet's outer plane of atoms, in line with a site of Se on the sheet's far side along the normal, with 4 Se at 2.33 (×2), 2.35 and 2.57 Å and 3 Pt at 2.59 Å. The sheet bends by 0.2 Å across the cell."}]}, {"charge": 1, "method": "HSE06", "net_spin_μB": 1, "structure": "One Ni lies 1.28 Å beyond the sheet's outer plane of atoms, in line with a site of Pt along the normal, with 3 Se at 2.44 Å and 1 Pt at 2.70 Å.", "largest_moments_μB": ["Ni 0.96"], "Bader_charges_e": ["Ni +0.54"], "one_electron_levels_in_the_gap_eV": {"HSE06": ["1.71: up, empty, 53% on Se, 37% on Pt, 11% on Ni", "0.07: down, filled, 71% on Se, 20% on Ni, 10% on Pt", "1.74: down, empty, 54% on Se, 37% on Pt, 9% on Ni", "1.91: down, empty, 59% on Se, 36% on Pt, 5% on Ni"], "r²SCAN+rVV10 with spin–orbit coupling": ["0.25: filled", "0.79: empty", "1.13 (×2): empty", "1.29: empty", "1.33 (×2): empty", "1.37: empty"]}, "charge_correction_eV": 0.81, "nearest_atoms": ["Ni 0.00 0.00 2.56", "Se -0.02 2.09 1.30", "Se 1.80 -1.06 1.30", "Se -1.82 -1.05 1.30", "Pt -0.01 0.00 -0.13"], "next_states_found": [{"higher_by_eV": {"HSE06": 0.21}, "net_spin_μB": 1, "structure": "One Ni lies 1.40 Å beyond the sheet's outer plane of atoms, in line with a site of Se on the sheet's far side along the normal, with 3 Se at 2.47 and 2.49 (×2) Å."}, {"higher_by_eV": {"HSE06": 0.95}, "net_spin_μB": 3, "structure": "One Ni lies 0.16 Å beyond the sheet's outer plane of atoms, in line with a site of Se on the sheet's far side along the normal, with 4 Se at 2.31, 2.36, 2.43 and 2.70 Å and 3 Pt at 2.54, 2.61 and 2.76 Å. Of the host's atoms, these have drawn apart: Pt–Se from 2.50 to 3.45 Å. The sheet bends by 0.2 Å across the cell."}]}, {"charge": 0, "method": "HSE06", "net_spin_μB": 0, "structure": "One Ni lies 0.95 Å beyond the sheet's outer plane of atoms, in a hollow, with 3 Se at 2.29, 2.50 and 2.53 Å and 1 Pt at 2.53 Å. Of the host's atoms, these have drawn apart: Pt–Se from 2.50 to 3.35 Å.", "largest_moments_μB": ["Ni 0.90", "Se -0.33", "Pt -0.32"], "Bader_charges_e": ["Ni +0.46"], "one_electron_levels_in_the_gap_eV": {"HSE06": ["0.09 (×2): up, filled, 79% on Se, 12% on Pt, 8% on Ni", "1.70: up, empty, 57% on Se, 40% on Pt", "1.92: up, empty, 55% on Se, 38% on Pt, 7% on Ni", "0.22: down, filled, 63% on Se, 24% on Ni, 13% on Pt", "0.47: down, filled, 63% on Se, 28% on Pt, 9% on Ni", "1.92: down, empty, 56% on Se, 38% on Pt, 6% on Ni"], "r²SCAN+rVV10 with spin–orbit coupling": ["0.30 (×2): filled", "0.40 (×2): filled", "0.51 (×2): filled", "1.25 (×2): empty"]}, "nearest_atoms": ["Ni 0.00 0.00 2.25", "Se -0.02 2.24 1.73", "Se 1.76 -1.44 1.21", "Pt -0.02 -0.47 -0.24", "Se -1.80 -1.44 1.21"], "next_states_found": [{"higher_by_eV": {"HSE06": 0.06}, "net_spin_μB": 2, "structure": "One Ni lies 0.93 Å beyond the sheet's outer plane of atoms, with 3 Se at 2.32, 2.50 and 2.53 Å and 1 Pt at 2.52 Å. Of the host's atoms, these have drawn apart: Pt–Se from 2.50 to 3.40 Å."}, {"higher_by_eV": {"HSE06": 0.21}, "net_spin_μB": 2, "structure": "One Ni lies 0.37 Å beyond the sheet's outer plane of atoms, in a hollow, with 4 Se at 2.25, 2.38, 2.66 and 2.92 Å and 3 Pt at 2.50, 2.75 and 3.09 Å. Of the host's atoms, these have drawn apart: Pt–Se from 2.50 to 3.59 Å. The sheet bends by 0.2 Å across the cell."}]}, {"charge": -1, "method": "HSE06", "net_spin_μB": 1, "structure": "One Ni lies 0.35 Å beyond the sheet's outer plane of atoms, in a hollow, with 3 Se at 2.32 (×2) and 2.47 Å and 1 Pt at 2.60 Å. Of the host's atoms, these have drawn apart: Pt–Se from 2.50 to 3.67 Å (×2). The sheet bends by 0.2 Å across the cell.", "largest_moments_μB": ["Ni 0.94"], "Bader_charges_e": ["Ni +0.45"], "one_electron_levels_in_the_gap_eV": {"HSE06": ["0.20: up, filled, 71% on Se, 17% on Pt, 12% on Ni", "0.46: up, filled, 69% on Se, 28% on Pt", "0.51: up, filled, 61% on Se, 30% on Pt, 10% on Ni", "0.09: down, filled, 52% on Se, 28% on Ni, 20% on Pt", "0.22: down, filled, 53% on Se, 25% on Ni, 22% on Pt", "0.48: down, filled, 68% on Se, 26% on Pt, 6% on Ni", "0.69: down, filled, 42% on Se, 32% on Ni, 26% on Pt"], "r²SCAN+rVV10 with spin–orbit coupling": ["0.03: filled", "0.14: filled", "0.20: filled", "0.27: filled", "0.30: filled", "0.39: filled", "0.48: filled", "0.81: filled", "1.28: empty", "1.36: empty"]}, "charge_correction_eV": 0.75, "nearest_atoms": ["Ni 0.00 0.00 1.54", "Se -0.41 2.29 1.59", "Se 1.78 -1.50 1.59", "Se -2.04 -1.18 0.81", "Pt -0.58 -0.34 -0.97", "Se 1.51 0.87 -1.45", "Pt 3.28 -0.26 0.01", "Pt 1.42 2.97 0.01", "Se 3.26 1.88 1.28"], "next_states_found": [{"higher_by_eV": {"HSE06": 0.08}, "net_spin_μB": 1, "structure": "One Ni lies 0.80 Å beyond the sheet's outer plane of atoms, with 3 Se at 2.28 and 2.52 (×2) Å and 1 Pt at 2.49 Å. Of the host's atoms, these have drawn apart: Pt–Se from 2.50 to 3.54 Å. The sheet bends by 0.2 Å across the cell."}, {"higher_by_eV": {"HSE06": 0.5}, "net_spin_μB": 1, "structure": "One Ni lies 1.31 Å beyond the sheet's outer plane of atoms, in line with a site of Se on the sheet's far side along the normal, with 3 Se at 2.35 (×2) and 2.42 Å. Its moments are opposed (a broken-symmetry state), so this isn't a true gap between multiplets."}]}], "lowest_neutral_shapes_of_the_search": [{"method": "r²SCAN+rVV10, roughly, in the small cell", "above_the_lowest_eV": 0.0, "net_spin_μB": 0, "structure": "One Ni lies 0.19 Å beyond the sheet's outer plane of atoms, in line with a site of Se on the sheet's far side along the normal, with 4 Se at 2.23 (×2), 2.25 and 2.73 Å and 3 Pt at 2.61 and 2.64 (×2) Å."}, {"method": "r²SCAN+rVV10, roughly, in the small cell", "above_the_lowest_eV": 0.0, "net_spin_μB": 0, "structure": "One Ni lies 1.07 Å beyond the sheet's outer plane of atoms, in line with a site of Pt along the normal, with 3 Se at 2.27 and 2.29 (×2) Å and 1 Pt at 2.59 Å."}, {"method": "r²SCAN+rVV10, roughly, in the small cell", "above_the_lowest_eV": 0.05, "net_spin_μB": 0, "structure": "One Ni lies 0.18 Å beyond the sheet's outer plane of atoms, in line with a site of Se on the sheet's far side along the normal, with 4 Se at 2.19, 2.29, 2.33 and 2.77 Å and 3 Pt at 2.51, 2.64 and 2.78 Å. Of the host's atoms, these have drawn apart: Pt–Se from 2.51 to 3.12 Å."}, {"method": "r²SCAN+rVV10, roughly, in the small cell", "above_the_lowest_eV": 0.06, "net_spin_μB": 0, "structure": "One Ni lies 0.83 Å beyond the sheet's outer plane of atoms, with 3 Se at 2.18, 2.45 and 2.48 Å and 1 Pt at 2.41 Å. Of the host's atoms, these have drawn apart: Pt–Se from 2.51 to 3.32 Å."}], "run_times": ["r²SCAN+rVV10 single point in our DFT code (36 atoms): 16 s on 4 vCPUs (AMD EPYC).", "r²SCAN+rVV10 rough relaxations of the search, up to eight in turn, in our DFT code, 25 runs (37 atoms): 94 to 4,792 s each on 4 vCPUs (AMD EPYC, Intel Xeon).", "relaxations with a learned potential, and not DFT (37 atoms): 3 s on one shared H100.", "relaxations with the learned potential PET-MAD, and not DFT (37 atoms): 74 s on 16 vCPUs (Intel Xeon).", "r²SCAN+rVV10 single point in our DFT code, 7 runs (75 to 76 atoms): 33 to 138 s each on 16 vCPUs (AMD EPYC).", "r²SCAN+rVV10 relaxation in our DFT code, 23 runs (76 atoms): 80 to 342 s each on 16 vCPUs (AMD EPYC, Intel Xeon).", "HSE06 single point in our DFT code (75 atoms): 15 s on one H200.", "HSE06 relaxation in our DFT code, 21 runs (76 atoms): 11 to 45 s each on one H200.", "HSE06 relaxation in our DFT code (76 atoms): 17 s on one H100.", "HSE06 search for a lower electronic state in our DFT code, 5 runs (76 atoms): 34 to 79 s each on one H200.", "r²SCAN+rVV10 search for a lower electronic state in our DFT code, 9 runs (76 atoms): 212 to 1,294 s each on 16 vCPUs (AMD EPYC, Intel Xeon).", "screened hybrid single point in our DFT code (75 atoms): 23 s on one H200.", "screened hybrid single point with a search for a lower electronic state in our DFT code, 5 runs (76 atoms): 94 to 143 s each on one H200.", "rev-vdW-DF2 single point in our DFT code (75 atoms): 21 s on 16 vCPUs (AMD EPYC).", "rev-vdW-DF2 relaxation with a search for a lower electronic state in our DFT code, 5 runs (76 atoms): 49 to 193 s each on 16 vCPUs (AMD EPYC).", "r²SCAN+rVV10 spin–orbit single point in our DFT code (75 atoms): 12 s on one H100.", "r²SCAN+rVV10 spin–orbit single point with a search for a lower electronic state in our DFT code, 5 runs (76 atoms): 20 to 67 s each on one H200.", "HSE06 search for a lower electronic state in our DFT code (76 atoms): 1,290 s on 32 vCPUs (Intel Xeon)."]}